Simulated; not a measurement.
{"formula": "Ag2CdGeS4", "space_group": "Pmn2_1", "property": "point defect", "of": {"defect": "S vacancy", "site": ["S", "4b", 0.2317, 0.8308, 0.8778]}, "method": {"name": "r²SCAN supercell at one k-point, searched from several starting structures in PBEsol, corrected for its size, and set against HSE06's band edges", "program": "VASP 6.6.1, with our DFT code for the band edges and the permittivity, and pydefect 0.10.1 for the correction", "known_error": "Seven anion vacancies' levels were 0.6 eV from measured ones on average; formation energies were 0.5 eV off for Schottky and Frenkel pairs, nearly all in halides, and a like calculation of neutral oxygen vacancies was 0.8 eV off."}, "notes": ["Charges from +2 to 0 were calculated, in a supercell of 48 atoms whose images lie 9.7 Å apart. There, at one mean-value k-point, away from Γ, VASP relaxed nine defect structures with PBEsol, and then, with r²SCAN, the best at each charge that the defect held. A relaxation stops, often at its first step in the second functional, once it is predicted to gain under 4 meV more in the first or 8 meV in the second, and that gain is counted. One that runs out of steps may have up to 50 meV left. The size correction (after Kumagai and Oba) uses a static permittivity of 8.6 to 9.6 by axis. Of three sites it is on the one that is lowest at a charge of +2, by 0.04 and 0.26 eV in PBEsol. Its other charges were started only there, and on another site its levels may differ.", "Only the nearest neighbours are listed, so longer bonds may be left out.", "The remaining notes are on the crystal's structure and ground state.", "r²SCAN puts Cu's and Ag's filled d levels too high, so such a compound's gap is typically 0.6 to 1.1 eV too narrow, and can close."], "caution": "Some of these results are doubtful; see the notes after them.", "values": {"host_band_gap_eV": 1.76, "stable_charges": [2, 0], "further_charges_may_be_stable": true, "transition_levels": [{"charges": "+2/0", "above_valence_band_eV": 0.55, "below_conduction_band_eV": 1.21}], "formation_energy_with_fermi_level_at_valence_band_top_eV": {"+2": 0.48, "+1": 1.21, "0": 1.59}, "formation_energy_with_fermi_level_in_mid_gap_eV": 1.59, "growth_for_these_energies": {"favours_the_defect": "most", "chemical_potentials_from_elements_at_0_K_eV": {"S": -0.65}, "in_equilibrium_with": ["elemental Ag", "elemental Ge", "solid CdS from the Materials Project"]}, "opposite_growth": {"chemical_potentials_from_elements_at_0_K_eV": {"S": 0.0}, "in_equilibrium_with": ["elemental S"], "adds_to_formation_energy_eV": 0.65}, "capture_of_a_carrier": {"charge_before": 2, "captures": "electron", "zero_phonon_line_eV": 1.03, "relaxation_energy_eV": 0.82, "mean_phonon_energy_meV": 24, "huang_rhys_factor": 33.8, "classical_barrier_to_nonradiative_capture_eV": 0.01, "emission_peak_if_radiative_eV": null, "emission_width_at_300_K_eV": null}}, "structure": {"cell": {"a": 7.79, "b": 7.096, "c": 6.656}, "sites": [["Ag", "4b", 0.242, 0.1725, 0], ["Cd", "2a", 0, 0.3583, 0.4812], ["Ge", "2a", 0, 0.6734, 0.9847], ["S", "2a", 0, 0.3809, 0.8657], ["S", "2a", 0, 0.68, 0.319], ["S", "4b", 0.2317, 0.8308, 0.8778]], "relaxed_in": "r²SCAN", "starting_structure": "a calculated one from the Materials Project"}, "ground_state": {"method": "r²SCAN", "program": "our DFT code", "energy_above_hull_meV_per_atom": 0, "magnetic_order": "none"}, "notes_on_the_results": {"notes": ["Aligned by the mean electrostatic potential, HSE06's valence-band top lies 0.47 eV below r²SCAN's, and its conduction-band bottom 0.22 eV above r²SCAN's, whose gap is 1.07 eV with the supercell's settings. Unless it is said below, a deep level stays put while those edges move, so its depth changes by that edge's shift.", "The level (+2/0) takes more than one electron at once (negative U), and there the charge +1 lies 0.18 eV higher.", "At a charge of +2, its nearest Ge (at first 2.24 Å away) moves about 0.8 Å outwards, its 2 nearest Ag (at first 2.52 to 2.56 Å away) move about 0.7 Å outwards, and its nearest Cd (at first 2.58 Å away) moves about 0.85 Å outwards. At a charge of 0, its nearest Ge (at first 2.24 Å away) moves about 0.5 Å inwards, its 2 nearest Ag (at first 2.52 to 2.56 Å away) move about 0.6 Å outwards, and its nearest Cd (at first 2.58 Å away) moves about 0.85 Å outwards.", "At a charge of +2 the defect can capture an electron from the conduction-band bottom, which frees 1.03 eV. The atoms then move, by 5.2 amu^½ Å in mass-weighted distance, and give 0.82 eV to phonons, so the emission peaks at 0.20 eV. Of that relaxation, 0.09 eV is the correction for the cell's size, mostly for the ions' polarisation beyond it. The motion and its forces are only those within the cell. By the forces that set off that motion, the phonons' mean energy is 24 meV, and so the Huang–Rhys factor is 34. That makes the band 0.33 eV wide at half its height in the cold, and 0.50 eV at 300 K. The two states' parabolas cross 0.01 eV up, which is the classical barrier to capture without light. Any error in HSE06's gap passes into these energies. This capture is at the level (+2/+1), 0.73 eV above the valence-band top and 1.03 eV below the conduction-band bottom. That isn't among the levels above, since the state at a charge of +1 misses being stable by 0.18 eV where it comes nearest. In that state, with one unpaired electron and 46% of the atoms' spin on one Ge and one S, one Ge atom nearby moves 1.3 Å away from the site, and then has 3 S at 2.26 Å. Stiff modes rule the phonons' mean energy, so the Huang–Rhys factor is a lower bound. By these energies so much of what the capture frees goes to phonons that it would hardly give light, so its peak and width are only for information. In our tests in GaN, this method's emission peaks were 0.15 to 0.9 eV too low.", "No run was made at a negative charge, since the search stops where PBEsol shows no level of the defect's own for more electrons, so such a state isn't ruled out.", "A separate search, for the crystal's doping limits, found this defect lower, with a formation energy at the valence-band top of 2.84 eV at a charge of −1 and 4.88 eV at −2, though perhaps on another site. So a stable charge or a level may be missing or wrong here.", "Another form of this crystal is 3 meV per atom lower, so this one may be unstable to a distortion that this supercell can't hold."]}, "run_times": {"this_property": ["Our DFT code, r²SCAN single point (16 atoms, 36 k-points): 12 s on 4 vCPUs (AMD EPYC).", "Our DFT code, HSE06 single point (16 atoms, 54 k-points): 1.9 min on 16 vCPUs (AMD EPYC).", "Our DFT code, r²SCAN single point with band energies (16 atoms, 54 k-points, bands at 4 k-points): 22 s on 4 vCPUs (AMD EPYC).", "Our DFT code, r²SCAN DFPT Γ-point phonons, permittivity and Born charges with their ground state (16 atoms, 72 k-points, 294-point k-mesh for the density and further k-points of its own for the field's response): 6.5 min on 16 vCPUs (Intel Xeon).", "pydefect, finite-size charge corrections, 10 runs: 2 to 3 s each on 4 vCPUs, summing to 21 s.", "Its runs, timed or not, include those on the perfect crystal, and any on an element, but not those behind its hull of competing phases."]}}